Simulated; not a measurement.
{"formula": "CaMn5O7", "space_group": "P2_1/m", "property": "relaxed structure and formation energy", "method": {"name": "r²SCAN+U (U = 1.7 eV on Mn)", "program": "dft", "known_error": "On oxides and halides with a U in our tests, it missed measured formation enthalpies by 0.03 eV per atom and volumes by 1% on average. Its competing phases and elements may have used any of our builds. Put on one zero, their energies agreed within 0.13 meV per atom in nine of ten, but about one magnetic run in fifty ended in another state."}, "notes": ["The hull is built from a list of measured and predicted phases of these elements, in the same method. Most of those were relaxed by a learned potential and then loosely by DFT, which in a few left the potential's cell as it was.", "The energies of the metals with a U, and of O₂, F₂ and Cl₂, each have a shift that is fitted to measured formation enthalpies.", "A label such as Mn1 counts that element's sites, in the structure's order.", "The formation energy is relative to fcc Ca, Mn's fitted energy and O₂'s fitted energy.", "Its gap is called direct or indirect in the zone of the magnetic cell, which is twice as large as the crystal's primitive cell and folds its bands.", "In our tests on oxides, the gap in r²SCAN with a U missed measured ones by 0.5 eV on average, and was about as often too wide as too narrow.", "r²SCAN+U can choose the wrong magnetic order, or give one to a crystal that really has none.", "With a U, an order of the d orbitals can distort a crystal far more than it really does."], "caution": "Some of these results are doubtful; see the notes after them.", "values": {"formation_energy_eV_per_atom": -2.202, "energy_above_hull_meV_per_atom": 36, "band_gap_eV": 0.79, "gap_is_direct": true, "least_direct_gap_eV": 0.79, "density_g_per_cm3": 4.86, "volume_Å3_per_atom": 11.21, "magnetic_order": "antiferromagnetic", "kind_of_order_is_decided_in_this_method": true, "net_moment_μB_per_formula_unit": 0.0, "dimensions_of_bonding": 3, "is_polar": false, "nearest_neighbours_Å": {"Mn–O": 1.89, "Ca–O": 2.21}, "neighbours": {"Ca": "8 O at 2.21 to 2.90 Å", "Mn1": "6 O (2 at 2.12, 2 at 2.21 and 2 at 2.22 Å) [MnO₆ octahedron, angles 80 to 100°]", "Mn2": "6 O (4 at 1.89 to 2.02 and 2 at 2.29 to 2.44 Å) [MnO₆ octahedron, uneven bonds, angles 83 to 97°]", "Mn3": "6 O at 1.97 to 2.56 Å [MnO₆ octahedron, uneven bonds, angles 73 to 107°]", "O1": "2 Mn at 1.97 Å (124° apart) and 2 Ca at 2.21 and 2.25 Å", "O2": "5 Mn at 1.96 to 2.30 Å and 1 Ca at 2.90 Å", "O3": "3 Mn (1 at 1.89, 1 at 2.13 and 1 at 2.18 Å) and 2 Ca at 2.40 and 2.61 Å", "O4": "6 Mn at 2.02 to 2.56 Å"}, "shortest_distances_of_other_pairs_Å": {"Mn–Mn": 3.03, "Ca–Ca": 3.12, "Ca–Mn": 3.16}, "lowest_mixture_of_other_formulas": [{"formula": "CaMn2O4", "space_group": "Pbcm", "share_of_atoms": 0.538, "formation_energy_eV_per_atom": -2.469}, {"formula": "MnO", "space_group": "Fm-3m", "share_of_atoms": 0.462, "formation_energy_eV_per_atom": -1.97, "structure_is_from": "the Materials Project"}], "energy_above_that_mixture_meV_per_atom": 36}, "structure": {"cell": {"a": 3.123, "b": 18.165, "c": 5.278, "beta": 103.2}, "sites": [["Ca", "2e", 0.1389, 0.25, 0.4112], ["Mn", "2a", 0, 0, 0], ["Mn", "4f", 0.3111, 0.5739, 0.5494], ["Mn", "4f", 0.4037, 0.1543, 0.9236], ["O", "2e", 0.5106, 0.25, 0.1007], ["O", "4f", 0.0156, 0.1031, 0.1907], ["O", "4f", 0.2184, 0.6633, 0.3629], ["O", "4f", 0.3851, 0.0275, 0.709]], "relaxed_in": "r²SCAN+U (U = 1.7 eV on Mn)", "before_relaxation": {"source": "a calculated one from the Materials Project", "space_group": "Cmcm", "cell": {"a": 3.161, "b": 10.405, "c": 18.278}, "sites": [["Ca", "4c", 0, 0.2019, 0.25], ["Mn", "4a", 0, 0, 0], ["Mn", "8f", 0, 0.2765, 0.5739], ["Mn", "8f", 0, 0.4594, 0.1533], ["O", "4c", 0, 0.5473, 0.25], ["O", "8f", 0, 0.0927, 0.1048], ["O", "8f", 0, 0.1836, 0.6644], ["O", "8f", 0, 0.3519, 0.0288]]}}, "notes_on_the_results": {"notes": ["A learned potential took the relaxation's first steps, and DFT finished it.", "Through its 8 O, Ca shares faces with 2 Ca, edges with 10 Mn, and corners with 6 Mn. Through its 6 O, Mn1 shares edges with 12 Mn, and corners with 2 Ca and 4 Mn (Mn–O–Mn 168 to 169°). Through its 6 O, Mn2 shares edges with 2 Ca and 10 Mn, and corners with 5 Mn (Mn–O–Mn 168 to 174°). Through its 6 O, Mn3 shares edges with 3 Ca and 7 Mn, and corners with 2 Ca and 4 Mn (Mn–O–Mn 124 to 174°).", "No other structure of this formula was found to lie lower.", "Occupations of the d shells' natural orbitals, out of 1 for each spin, with U = 1.7 eV on Mn: Mn1, majority 1.00, 0.99 × 3, 0.96 and minority 0.12, 0.09, 0.04 × 2, 0.03; Mn2, majority 1.00 × 3, 0.98, 0.55 and minority 0.23, 0.12, 0.09, 0.07, 0.06; Mn3, majority 1.00, 0.99 × 2, 0.97, 0.96 and minority 0.11, 0.09, 0.05 × 2, 0.03.", "The electrons with a U may settle in several states, and this is the lowest that a search found in this cell. The orbitals with a U have less symmetry than the starting structure, and the atoms were free to follow.", "The search for its ground state included starts in which octahedra of Mn had been given a Jahn–Teller distortion, and the lowest state came from those. Other distortions weren't searched for, so the crystal may be unstable against one.", "Its competing phases had fewer starts in their searches, so one with Mn may have a lower state too, which would raise the energy above the hull."]}, "run_times": {"relaxation_and_ground_state": ["The learned potential PET-OMat, first guess at the structure, which DFT may not use (26 atoms): 8 s on 4 vCPUs (Intel Xeon).", "r²SCAN+U single point, 4 runs (26 atoms, spin-polarised): from 18 s (20 k-points, light settings) to 38 s (40 k-points) on 4 vCPUs (AMD EPYC), summing to 99 s.", "r²SCAN+U single point, 84 runs (spin-polarised): from 14 s (26 atoms, 96 k-points, light settings) to 52 s (26 atoms, 441 k-points) on 16 vCPUs (AMD EPYC), summing to 38 min.", "r²SCAN+U search for the lowest filling of the orbitals, 3 runs (26 atoms, spin-polarised, light settings): from 24 s (15 k-points) to 2.0 min (12 k-points) on 4 vCPUs, summing to 3.8 min.", "r²SCAN+U search for the lowest filling of the orbitals (52 atoms, 6 k-points, spin-polarised, light settings): 24 s on 16 vCPUs (Intel Xeon).", "r²SCAN+U relaxation, 8 runs (26 atoms, 160 k-points, spin-polarised): from 47 s (6 steps) to 1.9 min (8 steps) on 16 vCPUs (AMD EPYC), summing to 9.7 min.", "r²SCAN+U single point, 84 runs (spin-polarised): from 9 s (52 atoms, 10 k-points, light settings) to 2.2 min (26 atoms, 70 k-points, light settings) on 16 vCPUs (Intel Xeon), summing to 50 min.", "r²SCAN+U single point (26 atoms, 36 k-points, spin-polarised): 50 s on 4 vCPUs (Intel Xeon).", "r²SCAN+U relaxation, 10 runs (spin-polarised): from 27 s (26 atoms, 70 k-points, 2 steps) to 5.8 min (52 atoms, 30 k-points, 9 steps) on 16 vCPUs (Intel Xeon), summing to 21 min.", "r²SCAN+U single point with band energies, 2 runs (52 atoms, 60 k-points, spin-polarised): 45 s (bands at 5 k-points) and 2.4 min (bands at 76 k-points) on 16 vCPUs (Intel Xeon).", "Together these used 33 vCPU-hours."]}}